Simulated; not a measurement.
{"formula": "Ce5Sb3", "space_group": "P6_3/mcm", "property": "plasma frequency and Fermi velocity", "method": {"name": "r²SCAN+rVV10", "program": "The DFT code and BoltzTraP2 26.3.1", "known_error": "In our tests on 28 metals, its plasma frequencies missed the measured ones by 13% in the median and were mostly too high, most of all in the magnets Fe and FeSn, at 1.7 and 2.6 times the measured."}, "notes": ["BoltzTraP2 interpolated the bands from 264 irreducible k-points. The sums over the Fermi surface are at 300 K, without spin–orbit coupling. The plasma frequency is Drude's, unscreened. All electrons are taken to have one mean free path λ, which isn't calculated. Correlations that make electrons heavier are left out.", "These are the figures of the magnetic order that is given, and can change much with that order.", "Where Ce's 4f states lie at the Fermi level, their correlation can make the real velocity and plasma frequency far lower.", "The remaining notes are on the crystal's structure and ground state.", "r²SCAN leaves the 4f electron of trivalent Ce at the Fermi level, which can make an insulator a metal. A partly filled 4f shell has several states in r²SCAN, and a calculation can end in one that is up to 0.1 eV per atom above the lowest.", "r²SCAN+rVV10 can give a metal moments that are too large, or that the real one lacks, and can choose the wrong order."], "structure": {"cell": {"a": 9.42, "c": 6.449}, "sites": [["Ce", "4d", "1/3", "2/3", 0], ["Ce", "6g", 0.2544, 0, 0.25], ["Sb", "6g", 0.6163, 0, 0.25]], "relaxed_in": "r²SCAN+rVV10", "starting_structure": "a calculated one from the Materials Project"}, "values": {"plasma_frequency_eV": 1.74, "rms_fermi_velocity_1e5_m_per_s": 2.63, "resistivity_times_mean_free_path_1e-16_ohm_m2": 47.6, "lowest_plasma_frequency_eV": 1.39, "highest_plasma_frequency_eV": 2.29, "resistivity_times_mean_free_path_along_best_axis_1e-16_ohm_m2": 31.1, "resistivity_times_mean_free_path_along_worst_axis_1e-16_ohm_m2": 64.7, "spin_polarisation_of_current_percent": 15}, "ground_state": {"method": "r²SCAN+rVV10", "program": "dft", "energy_above_hull_meV_per_atom": 33, "magnetic_order": "ferrimagnetic"}, "notes_on_the_results": {"notes": ["The plasma frequency is 1.39 eV in the ab plane and 2.29 along c, with a root mean square of 1.74.", "The resistivity times λ is 64.7 × 10⁻¹⁶ Ω m² in the ab plane and 31.1 along c, with a harmonic mean of 47.6.", "The mean plasma frequency is 1.32 eV for the majority spin and 1.14 eV for the minority spin, which add in squares. In these sums the two spins have 0.38 and 0.14 states per eV and atom, with root-mean-square velocities of 2.34 and 3.26 × 10⁵ m/s. With one relaxation time, the current's spin polarisation is 15%, in favour of the majority spin."]}, "run_times": {"this_property": ["r²SCAN+rVV10 single point with band energies, 21 runs (16 atoms, 216 k-points, spin-polarised): from 7.0 min (bands at 20 k-points) to 20 min (bands at 48 k-points) on 16 vCPUs (AMD EPYC), summing to 4.3 h.", "r²SCAN+rVV10 single point with band energies, 2 runs (16 atoms, 216 k-points, spin-polarised): 11 min (bands at 112 k-points) and 13 min (bands at 264 k-points) on 32 vCPUs (AMD EPYC).", "BoltzTraP2, band interpolation and Boltzmann transport, 4 runs (16 atoms, 33 bands): from 6 s (112 irreducible k-points) to 7 s (264 irreducible k-points) on 4 vCPUs, summing to 27 s.", "Together these used 81 vCPU-hours."]}}